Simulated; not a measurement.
{"formula": "Ca3Th2PuAs6", "space_group": "C2/m", "property": "effective masses", "method": {"name": "r²SCAN+rVV10 without spin–orbit coupling or phonons, as the bare bands' conductivity masses, averaged over each edge's carriers at 300 K", "program": "The DFT code and BoltzTraP2 26.3.1", "known_error": "We have no test on magnets or on bands as narrow as its electrons', whose masses depend strongly on the functional, and whose real carriers often hop as small polarons."}, "notes": ["A carrier's mass is the harmonic mean over directions.", "The distance to the next band is the least at one k-point, among the states within 0.1 eV of the edge.", "The masses are averaged over magnetic domains.", "The moments are held in their order, which a real crystal may have lost at 300 K. Another order, even of nearly the same energy, can halve or double a heavy mass.", "In reality an actinide's 5f bands are much changed by spin–orbit coupling and by correlation, which are left out, so the figures for any edge that is made of them are only a rough guide.", "The remaining notes are on the crystal's structure and ground state.", "A partly filled 5f shell has several states in r²SCAN, and a calculation can end in one that is up to 0.1 eV per atom above the lowest, with another gap and another ranking of the magnetic orders.", "r²SCAN+rVV10 can choose the wrong magnetic order, or give one to a crystal that really has none."], "caution": "The crystal's structure or ground state is in some doubt; see the notes after the results.", "structure": {"cell": {"a": 7.352, "b": 12.749, "c": 7.278, "beta": 109.72}, "sites": [["Ca", "2a", 0, 0, 0], ["Ca", "4g", 0, 0.333, 0], ["Th", "4h", 0, 0.1666, 0.5], ["Pu", "2d", 0, 0.5, 0.5], ["As", "4i", 0.2523, 0, 0.7386], ["As", "8j", 0.2436, 0.336, 0.7398]], "relaxed_in": "r²SCAN+rVV10", "starting_structure": "a calculated one from the Alexandria database"}, "values": {"electron_mass_mₑ": 7.8, "electron_masses_by_direction_mₑ": {"along b": 5.8, "at 15° from the normal to the ab plane": 7.0, "at 15° from a": 15}, "electron_density_of_states_mass_mₑ": 8.7, "effective_density_of_conduction_states_at_300_K_per_cm3": 6.5e+20, "distance_to_the_next_conduction_band_of_its_spin_eV": 0.03, "hole_mass_mₑ": 1.0, "hole_masses_by_direction_mₑ": {"along b": 0.77, "along [10−1]": 1.1, "along [101]": 1.3}, "hole_density_of_states_mass_mₑ": 1.1, "effective_density_of_valence_states_at_300_K_per_cm3": 2.8e+19, "distance_to_the_next_valence_band_of_its_spin_eV": 0.08}, "ground_state": {"method": "r²SCAN+rVV10", "program": "dft", "energy_above_hull_meV_per_atom": 10, "magnetic_order": "antiferromagnetic"}, "notes_on_the_results": {"notes": ["The magnetic cell is twice as large as the crystal's primitive cell. That folds the bands, so the next band can be the same one, brought from another wavevector.", "The remaining notes are on the crystal's structure and ground state.", "The ground state's moments on plutonium are the spins alone, without the orbital moments that spin–orbit coupling brings. The real moments on plutonium, and their order, may be quite different, or they may vanish.", "The ground state's band edges weren't searched for again with spin–orbit coupling, so its gap with that may be too wide.", "In r²SCAN+rVV10, a gap as narrow as this crystal's is often half the real one, or less."]}, "run_times": {"this_property": ["r²SCAN+rVV10 single point with band energies (24 atoms, 90 k-points, bands at 50 k-points, spin-polarised): 5.8 min on 32 vCPUs (Intel Xeon).", "r²SCAN+rVV10 single point with band energies, 4 runs (24 atoms, 90 k-points, spin-polarised): from 12 min (bands at 320 k-points) to 17 min (bands at 295 k-points) on 16 vCPUs (Intel Xeon), summing to 60 min.", "BoltzTraP2, band interpolation and Boltzmann transport (24 atoms, 20 bands, 565 irreducible k-points): 7 s on 4 vCPUs (AMD EPYC).", "Together these used 19 vCPU-hours."]}}